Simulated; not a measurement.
{"series": "Pt(CH2CHCH2)2* + H* → Pt(CH2CHCH2)* + CH3CHCH2*, on the clean faces of conductors", "what_changes": "the face", "about": "These values are gathered from the members' own records, and the series may have further members that aren't given here. A pair of members is compared in the methods that have both. The methods disagree on it if two put it in opposite orders, each by more than any stated margin, and it's otherwise too close to tell if one is within that margin. Signs are counted likewise. A percentage is null where the mean size is within the margin. Agreement between methods doesn't show that they're right.", "quantities": [{"quantity": "the reaction's energy, in eV", "methods_and_checks": ["Plane-wave PAW DFT. rev-vdW-DF2 made the structures and vibrations, from starts that learned potentials proposed, and r²SCAN+rVV10, optB88-vdW and RPBE are single points on those structures. optB88-vdW is close kin to rev-vdW-DF2, so their agreement shows little, and RPBE has no dispersion, so it binds large fragments too weakly. A star marks what is adsorbed. Each fragment is alone in its cell on a clean face, where a film that grows is crowded and rough. Energies are electronic, with no zero-point energy unless they say so. Against 9 binding energies of H, O and small molecules on Ru, Rh and Ir, derived from measurements, the mean absolute error was 0.33 eV (29% of the mean size) in rev-vdW-DF2, 0.49 (43%) in r²SCAN+rVV10, 0.33 (29%) in optB88-vdW and 0.29 (25%) in RPBE. In rev-vdW-DF2, all of them were too strong. RPBE's error is mostly that of NH₃ and two alkanes, which it binds too weakly or not at all. In rev-vdW-DF2, 7 differences between them of over 0.2 eV (0.61 on average) were 25% off, and 100% had the right sign. So rev-vdW-DF2 missed our pass mark (0.2 eV and 25%, with differences under 50% off and 85% right in sign). Trends between faces are barely tested. No measured case had a halogen, a precursor or a large ligand, or was on Mo or a compound. In all 26 whole reactions that were checked against tabulated enthalpies (of metal halides, carbonyls and RuO₄), all four methods put the way from the gaseous precursor to the film too far uphill, by a mean 1.6 to 1.9 eV a molecule (47% to 57% of the mean size). Their spread doesn't show this error, and how it's shared among the steps is unknown."], "members": [{"member": "Pt(111)", "rev-vdW-DF2": -0.08, "r²SCAN+rVV10": -0.01, "optB88-vdW": -0.17, "RPBE": -0.37}, {"member": "PtSi(011)", "rev-vdW-DF2": -0.08, "r²SCAN+rVV10": -0.05, "optB88-vdW": -0.01, "RPBE": -0.14}], "agreement": {"margin": 0.05, "all methods but RPBE": {"on_each_member's_sign": {"agree": 0, "disagree": 0, "too_close_to_tell": 2}, "on_each_pair's_order": {"agree": 0, "disagree": 0, "too_close_to_tell": 1}}, "all methods": {"on_each_member's_sign": {"agree": 0, "disagree": 0, "too_close_to_tell": 2}, "on_each_pair's_order": {"agree": 0, "disagree": 0, "too_close_to_tell": 1}}, "r²SCAN+rVV10 against rev-vdW-DF2": {"on_each_member's_sign": {"agree": 0, "disagree": 0, "too_close_to_tell": 2}, "on_each_pair's_order": {"agree": 0, "disagree": 0, "too_close_to_tell": 1}, "mean_difference": 0.05, "mean_absolute_difference_as_percent_of_the_mean_size": 62.5, "mean_absolute_difference_in_changes_between_members_as_percent_of_their_mean_size": null}, "optB88-vdW against rev-vdW-DF2": {"on_each_member's_sign": {"agree": 1, "disagree": 0, "too_close_to_tell": 1}, "on_each_pair's_order": {"agree": 0, "disagree": 0, "too_close_to_tell": 1}, "mean_difference": -0.01, "mean_absolute_difference_as_percent_of_the_mean_size": 100.0, "mean_absolute_difference_in_changes_between_members_as_percent_of_their_mean_size": null}, "RPBE against rev-vdW-DF2": {"on_each_member's_sign": {"agree": 2, "disagree": 0}, "on_each_pair's_order": {"agree": 0, "disagree": 0, "too_close_to_tell": 1}, "mean_difference": -0.175, "mean_absolute_difference_as_percent_of_the_mean_size": 218.8, "mean_absolute_difference_in_changes_between_members_as_percent_of_their_mean_size": null}}}, {"quantity": "the barrier, as the rise from the reactants to the highest of them, the top and the products, in eV", "methods_and_checks": ["Plane-wave PAW DFT. rev-vdW-DF2 made the structures and vibrations, from starts that learned potentials proposed, and r²SCAN+rVV10, optB88-vdW and RPBE are single points on those structures. optB88-vdW is close kin to rev-vdW-DF2, so their agreement shows little, and RPBE has no dispersion, so it binds large fragments too weakly. A star marks what is adsorbed. Each fragment is alone in its cell on a clean face, where a film that grows is crowded and rough. Energies are electronic, with no zero-point energy unless they say so. Against 15 barriers of small molecules on Ru, Rh, Ir and NiAl, derived from measurements (three are those of functionals that match molecular beams, one of them RPBE), the mean absolute error was 0.41 eV (46% of the mean size) in rev-vdW-DF2, 0.50 (55%) in r²SCAN+rVV10, 0.35 (39%) in optB88-vdW and 0.16 (18%) in RPBE. On average rev-vdW-DF2 put the 7 from the gas 0.56 eV (77%) too low, the 5 splittings on the surface 0.29 eV (31%) too low and the 3 recombinations 0.28 eV (22%) too high. In rev-vdW-DF2, 29 differences between them of over 0.2 eV (0.87 on average) were 58% off, and 86% had the right sign. So rev-vdW-DF2 missed our pass mark (0.2 eV and 25%, with differences under 50% off and 85% right in sign). RPBE met it. Trends between faces are barely tested. No measured case had a halogen, a precursor or a large ligand, or was on Mo or a silicide. In all 26 whole reactions that were checked against tabulated enthalpies (of metal halides, carbonyls and RuO₄), all four methods put the way from the gaseous precursor to the film too far uphill, by a mean 1.6 to 1.9 eV a molecule (47% to 57% of the mean size). Their spread doesn't show this error, and how it's shared among the steps is unknown."], "members": [{"member": "Pt(111)", "rev-vdW-DF2": 1.02, "r²SCAN+rVV10": 1.16, "optB88-vdW": 1.02, "RPBE": 0.88}, {"member": "PtSi(011)", "r²SCAN+rVV10": 2.05, "optB88-vdW": 1.9, "RPBE": 1.94}]}]}